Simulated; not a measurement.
{"formula": "AuGeAs", "space_group": "C2", "property": "phonon spectrum", "method": {"name": "harmonic phonons by finite displacements in r²SCAN", "program": "The DFT code for the forces and phonopy 4.13 for the dynamical matrices, with our own scripts for the force constants, their interpolation and the sums", "known_error": "In our tests of r²SCAN on insulators without moments, the highest optical frequency at Γ, without any longitudinal shift, was typically 1.3% from the measured one (91 crystals) and the entropy at 298 K 1.2% (62), with nine in ten within about 6 and 4%, but one soft polar mode was 30% too low. Those tests had phonopy's usual interpolation, and not this one, which hasn't been tested against measurement. It's least sure for the softest sound waves, which it can make too stiff or too soft, and so for the displacements, above all in layers, chains or molecules."}, "notes": ["The force constants are from frozen waves at 6 distinct wavevectors, on a superlattice that is at least 9 Å across.", "The LO–TO splitting is from Born charges and ε∞ found by perturbation theory with r²SCAN.", "On a superlattice under 10 Å across the displacements may be off by 5% or more, since it has few of the long waves on which they rest.", "The sums over the modes are given whether or not the crystal survives to each temperature, and leave out anharmonicity and thermal expansion.", "An instability between the calculated wavevectors could be missed, as could a weak one to a uniform strain.", "The Debye temperature is that of a Debye spectrum with the same mean frequency, and can lie far from the usual one, which rests on the sound waves.", "Wavevectors q are in the reciprocal axes of the conventional cell.", "The values leave out spin–orbit coupling."], "caution": "The crystal's structure or ground state is in some doubt; see the notes after the results.", "structure": {"cell": {"a": 7.51, "b": 6.267, "c": 6.338, "beta": 118.85}, "sites": [["Au", "4c", 0.2486, 0, 0.2468], ["Ge", "4c", 0.1858, 0.3693, 0.0791], ["As", "4c", 0.1853, 0.1255, 0.5851]], "relaxed_in": "r²SCAN", "starting_structure": "a calculated one from the Materials Project"}, "values": {"has_imaginary_modes": false, "highest_frequency_cm-1": 271, "optical_frequencies_at_gamma_cm-1": [68, 93, 106, 108, 118, 173, 180, 199, 229, 234, 243, 248, 252, 255, 260], "frequencies_at_zone_boundary_cm-1": {"q = (1, 0, 0)": [33, 42, 74, 79, 92, 93, 97, 122, 173, 175, 207, 222, 231, 234, 247, 248, 259, 267], "q = (1/2, 1/2, 0)": [42, 67, 73, 75, 90, 93, 116, 126, 157, 161, 216, 222, 235, 240, 242, 252, 262, 263], "q = (0, 0, 1/2)": [54, 55, 70, 73, 92, 97, 116, 117, 159, 161, 214, 218, 230, 243, 250, 255, 260, 264], "q = (1/2, 1/2, 1/2)": [57, 59, 73, 75, 81, 102, 127, 134, 140, 157, 214, 218, 234, 239, 246, 261, 262, 271], "q = (1, 0, 1/2)": [64, 65, 82, 83, 86, 87, 110, 113, 154, 161, 223, 224, 230, 233, 246, 254, 262, 263]}, "dispersion_cm-1": {"(ζ, 0, 0)": {"ζ = 0": [0, 0, 0, 68, 95, 106, 109, 123, 173, 180, 199, 229, 234, 243, 248, 252, 255, 260], "ζ = 1/4*": [23, 24, 33, 70, 96, 100, 112, 120, 173, 180, 201, 227, 232, 242, 248, 252, 257, 258], "ζ = 1/2*": [37, 39, 59, 75, 93, 98, 107, 117, 173, 178, 205, 225, 228, 243, 245, 253, 256, 260], "ζ = 3/4*": [37, 43, 74, 77, 90, 95, 99, 121, 173, 176, 206, 224, 229, 238, 246, 250, 259, 264], "ζ = 1": [33, 42, 74, 79, 92, 93, 97, 122, 173, 175, 207, 222, 231, 234, 247, 248, 259, 267]}, "(0, ζ, 0)": {"ζ = 0": [0, 0, 0, 70, 93, 106, 108, 118, 174, 180, 201, 229, 234, 243, 248, 252, 255, 260], "ζ = 1/4*": [27, 38, 60, 69, 95, 100, 101, 124, 161, 175, 212, 225, 232, 244, 246, 253, 257, 263], "ζ = 1/2*": [51, 64, 68, 85, 87, 94, 101, 132, 150, 162, 222, 222, 230, 241, 243, 257, 258, 266], "ζ = 3/4*": [51, 59, 76, 79, 83, 89, 99, 130, 164, 165, 215, 222, 231, 236, 245, 251, 261, 266], "ζ = 1": [33, 42, 74, 79, 92, 93, 97, 122, 173, 175, 207, 222, 231, 234, 247, 248, 259, 267]}, "(0, 0, ζ)": {"ζ = 0": [0, 0, 0, 68, 93, 106, 108, 121, 173, 182, 199, 229, 234, 243, 250, 252, 255, 260], "ζ = 1/8*": [15, 21, 33, 68, 92, 101, 113, 119, 171, 178, 202, 228, 233, 244, 249, 252, 257, 260], "ζ = 1/4*": [30, 41, 62, 67, 89, 97, 115, 118, 168, 171, 207, 224, 231, 245, 248, 253, 259, 261], "ζ = 3/8*": [43, 57, 64, 79, 88, 95, 112, 120, 162, 164, 212, 220, 230, 244, 249, 255, 260, 263], "ζ = 1/2": [54, 55, 70, 73, 92, 97, 116, 117, 159, 161, 214, 218, 230, 243, 250, 255, 260, 264]}}, "density_of_states": {"bin_width_cm-1": 20, "percent_of_modes": [0, 1, 7, 13, 12, 6, 5, 6, 5, 0, 7, 11, 17, 8]}, "mean_frequency_cm-1": 162, "mean_frequency_by_element_cm-1": {"Au": 104, "Ge": 191, "As": 192}, "debye_temperature_of_the_mean_frequency_K": 312, "widest_gap_cm-1": 17, "branch_groups": [{"branches": 10, "range_cm-1": [0, 182], "kinetic_energy_percent": {"Au": 53, "Ge": 24, "As": 23}}, {"branches": 8, "range_cm-1": [199, 271], "kinetic_energy_percent": {"As": 47, "Ge": 45}}], "zero_point_energy_meV_per_atom": 30.2, "vibrational_free_energy_meV_per_atom": {"50 K": 29, "100 K": 25, "200 K": 4, "298 K": -28, "600 K": -167, "1000 K": -412}, "vibrational_entropy_J_per_K_mol_atoms": {"50 K": 4.6, "100 K": 12.9, "200 K": 26.3, "298 K": 35.4, "600 K": 52.3, "1000 K": 64.9}, "isochoric_heat_capacity_J_per_K_mol_atoms": {"50 K": 8.1, "100 K": 16.0, "200 K": 21.9, "298 K": 23.5, "600 K": 24.6, "1000 K": 24.8}, "isochoric_specific_heat_at_298_K_J_per_g_K": 0.204, "mean_on_site_force_constant_N_per_m": {"Au": 163, "Ge": 177, "As": 184}, "rms_displacement_along_one_axis_at_298_K_Å": {"Au": 0.083, "Ge": 0.084, "As": 0.082}, "rms_displacement_along_one_axis_at_0_K_Å": {"Au": 0.032, "Ge": 0.04, "As": 0.039}, "rms_displacement_by_axis_at_298_K_Å": {"Au": {"a": 0.091, "b": 0.074, "c": 0.073}, "Ge": {"a": 0.094, "b": 0.077, "c": 0.074}, "As": {"a": 0.093, "b": 0.073, "c": 0.071}}}, "ground_state": {"method": "r²SCAN", "program": "dft", "energy_above_hull_meV_per_atom": 36, "magnetic_order": "none"}, "notes_on_the_results": {"notes": ["For the interpolation, each force constant, apart from the dipoles' part, which is summed by Ewald's method, is shared among its pair's periodic images, with weights that fall as the seventh power of their distance, and the shares are then adjusted to meet Born and Huang's conditions of rotational invariance and zero stress. That leaves the modes at the superlattice's own wavevectors as they were calculated.", "The optical frequencies at Γ are without the shift of the longitudinal modes, which takes none above the highest.", "The zone's boundary is listed only where a wave doubles the cell. The softest mode there has 66% of its kinetic energy on Au, 17% on As and 17% on Ge, and moves the atoms mostly along b. Au moves furthest.", "The dispersion's lines are in the reciprocal axes of the conventional cell, and run from Γ up to the wave that doubles the primitive cell. A point with * is interpolated, which is least sure for the lowest branches, and can make a real mode imaginary, or an imaginary one real. At ζ = 0 the longitudinal modes have their shift for that direction. On a superlattice under 10 Å across, a low mode with * can be off by half or more, as one was in our test of HfVGe.", "The remaining notes are on the crystal's structure and ground state.", "The crystal lies 36 meV per atom above another structure of this formula, one from our own calculations in space group Cc.", "In r²SCAN, a gap as narrow as this crystal's is often half the real one, or less."]}, "run_times": {"this_property": ["r²SCAN single point (6 atoms, 480 k-points): 37 s on 4 vCPUs (AMD EPYC).", "r²SCAN single point, 81 runs: from 9 s (6 atoms, 480 k-points) to 38 s (12 atoms, 240 k-points) on 16 vCPUs (AMD EPYC), summing to 35 min.", "r²SCAN DFPT permittivity and Born charges with their ground state (6 atoms, 300 k-points, 1,690-point k-mesh for the density and further k-points of its own for the field's response): 3.1 min on 16 vCPUs (AMD EPYC).", "phonopy, phonon spectrum and thermal properties from given force constants (6 atoms): 2 s on 4 vCPUs (Intel Xeon).", "phonopy, phonon spectrum and thermal properties from given force constants (6 atoms): 12 s on 1 vCPU (Intel Xeon).", "phonopy, phonon density of states from given force constants (6 atoms): 5 s on 1 vCPU (Intel Xeon).", "phonopy, phonon dispersion from given force constants (6 atoms): 1 s on 1 vCPU (Intel Xeon).", "Together these used 10 vCPU-hours."]}}